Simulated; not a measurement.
{"formula": "CoPtF6", "space_group": "R-3", "property": "surface energy and band edges", "of": {"face": "(1 0 -1 0)", "termination": "CoPtF6, with CoPtF6 at 1.44 Å beneath it as cut"}, "method": {"name": "r²SCAN+U (U = 2.3 eV on Co) on a slab", "program": "dft"}, "notes": ["Those differ slightly, which adds to the error of any difference between the runs, and can by itself fail a check.", "The cut breaks 5.8 Co–F (2.02 Å) and 5.8 Pt–F (1.95 Å) bonds per nm², for the two new faces together.", "In the slab, the orbitals that have a U started from the crystal's own filling. The free atoms were slightly shaken. The outer ions' other fillings weren't searched, and one may lie lower.", "The slab is bare and stoichiometric. A learned potential (PET-OMat) chose its cut and starting positions, from which r²SCAN+U relaxed it.", "The values leave out spin–orbit coupling.", "The remaining notes are on the crystal's structure and ground state.", "In our tests on five chlorides and bromides, the gap in r²SCAN with a U was up to 1.5 eV too narrow. We have tested no fluoride, whose gap may be several eV too narrow.", "r²SCAN+U can choose the wrong magnetic order, or give one to a crystal that really has none."], "caution": "Some of these results are doubtful; see the notes after them.", "values": {"surface_energy_J_per_m2": null, "ionisation_energy_eV": null, "electron_affinity_eV": null}, "structure": {"cell": {"a": 4.997, "c": 13.691}, "sites": [["Co", "3a", 0, 0, 0], ["Pt", "3b", 0, 0, 0.5], ["F", "18f", 0.0087, 0.3542, 0.2487]], "relaxed_in": "r²SCAN+U (U = 2.3 eV on Co)", "starting_structure": "a measured one from the Crystallography Open Database", "slab": {"atoms": 64, "thickness_A": 11.5, "surface_cell": {"a": 5.0, "b": 13.69, "gamma": 90.0}}}, "ground_state": {"method": "r²SCAN+U", "program": "dft", "energy_above_hull_meV_per_atom": 0, "magnetic_order": "ferromagnetic"}, "notes_on_the_results": {"notes": ["The slab, or the cell that it's set against, may not have kept the crystal's state of spins and orbitals, since the slab has under a quarter of that cell's gap. So its figures are unreliable, and none is given as a value."], "on_the_method": {"known_error": "None applies, since it gives no value."}}, "run_times": {"this_property": ["The learned potential PET-OMat, first guess at the structure, which DFT may not use (8 atoms): 11 s on 4 vCPUs (AMD EPYC).", "The learned potential PET-OMat, screening and relaxations of candidate slabs, 3 runs (at most 96 atoms): from 66 s (1 face) to 7.2 min (14 faces) on 16 vCPUs, summing to 9.6 min.", "r²SCAN+U relaxation in a fixed cell, 8 runs (spin-polarised): from 16 s (8 atoms, 140 k-points, 5 steps) to 11 min (64 atoms, 8 k-points, cell with vacuum, 15 steps) on 16 vCPUs (AMD EPYC), summing to 25 min.", "r²SCAN+U single point, 2 runs (8 atoms, spin-polarised): 21 s (140 k-points) and 38 s (170 k-points) on 4 vCPUs (AMD EPYC).", "r²SCAN+U single point, 9 runs (spin-polarised): from 13 s (16 atoms, 90 k-points) to 6.8 min (64 atoms, 44 k-points, cell with vacuum) on 16 vCPUs (AMD EPYC), summing to 14 min.", "r²SCAN+U single point with band energies, 2 runs (spin-polarised, cell with vacuum): 2.1 min (40 atoms, 20 k-points, bands at 38 k-points) and 5.2 min (80 atoms, 15 k-points, bands at 29 k-points) on 16 vCPUs (AMD EPYC).", "r²SCAN+U single point with band energies (8 atoms, 81 k-points, bands at 1 k-point, spin-polarised): 9 s on 4 vCPUs (AMD EPYC).", "HSE06 single point with band energies (8 atoms, 81 k-points, bands at 2 k-points, spin-polarised): 19 s on 16 vCPUs (AMD EPYC).", "HSE06 single point, 2 runs (spin-polarised, cell with vacuum): 9.4 min (24 atoms, 9 k-points) and 85 min (48 atoms, 6 k-points) on 16 vCPUs (AMD EPYC).", "r²SCAN+U relaxation in a fixed cell (48 atoms, 8 k-points, spin-polarised, cell with vacuum, 6 steps): 27 min on 16 vCPUs (AMD EPYC).", "Together these used 48 vCPU-hours.", "These runs were for 3 cuts of its faces together."]}}